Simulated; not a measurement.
{"material": "Fm-3m Pd(100) on P4/nmm ZrS(001)", "family": "joints between two conductors", "design": {"substrate": "ZrS", "film": "Pd", "fit": 1}, "method": "One abrupt interface between two stoichiometric slabs in vacuum, at 0 K, with the film strained to the substrate. Indices are on the axes of each space group's standard setting. Each crystal was relaxed beforehand in r²SCAN+rVV10 in VASP. The learned potential PET-MAD ranked its faces and endings, and with D3 chose the arrangement, and but for magnetic metals and some other magnets set the film's thinning and inner displacements and each slab's far face, which DFT holds as they are. r²SCAN+rVV10 in our DFT code (PAW, 480 eV, dipole correction) relaxed up to 6 Å on each side of the interface, and the same atoms of each slab alone, for up to three pairs of endings. The values are those of the pair with the highest work of separation less the cost of its two cuts, which is the potential's less what the bare slabs gain in DFT.", "check_against_measurements": {"summary": "The works were compared with published values for 30 pairs. The 6 pairs of solid elements, whose values rest on estimated surface energies, were 0.27 J/m² off (root mean square), but the 24 of a metal on a carbide, nitride or boride, mostly measured as liquid drops and then raised by 28% (the median by which the solid metals' calculated surface energies exceed their liquids' measured surface tensions), were 1.3 J/m² too high on average, and their differences hardly beat predicting none (1.15 against 1.26 J/m²). The work functions of 41 faces, nearly all of elements, were 0.31 eV off, and 0.11 eV too low on average. Works between other compounds, and the distance, are unchecked. About a fifth of the library was added after this comparison: most of its magnets, ordered alloys and semimetals, every crystal of over 24 atoms, and those with Pr, Nd or a noble gas.", "properties": {"work of separation": {"bar": "missed, with an error in a change of 1.18 J/m², against a bar of 0.45 and 1.44 for predicting no change", "least_change_taken_as_resolved": "1.45 J/m²"}, "contact potential": {"bar": "missed, with an error in a change of 0.41 eV, against a bar of 0.30 and 0.82 for predicting no change", "least_change_taken_as_resolved": "0.45 eV"}}}, "warnings": ["Nothing tests how far the two crystals would react in time, or whether this interface could be grown. Other faces, endings or oxygen contents can give very different values."], "substrate": {"formula": "ZrS", "space_group": "P4/nmm", "lattice_lengths_A": [3.592, 3.592, 5.526], "face": "(001)", "cells_in_the_ending": 1, "outer_planes_before_relaxing": "S, Zr at 0.6 Å, Zr at 2.7 Å", "on_the_relaxed_bare_face": "each element's outermost atom lies at a depth of 0.0 Å for S and 0.7 Å for Zr", "bare_work_function_eV": 3.33}, "film": {"formula": "Pd", "space_group": "Fm-3m", "lattice_lengths_A": [3.897, 3.897, 3.897], "face": "(100)", "cells_in_the_ending": 1, "outer_planes_before_relaxing": "Pd, Pd at 1.9 Å", "note": "The lattice lengths are the unstrained crystal's, and the bare levels the strained film's.", "bare_work_function_eV": 5.22}, "fit": "9 cells of Pd(100) on 5 of ZrS(001), with [01-1] along [120], in 64.5 Å² and 114 atoms; the film is strained by −2.8% and −2.8% in the plane and +4.1% along its normal", "values": {"work_of_separation_J_per_m2": 2.3, "shortest_distance_across_A": 2.29, "contact_potential_eV": 1.89}, "standard_errors": {}, "definitions": {"work_of_separation_J_per_m2": "The energy to part the interface into two relaxed slabs, with the film still strained.", "shortest_distance_across_A": "The shortest distance between an atom of the substrate and one of the film.", "contact_potential_eV": "The film's work function less the substrate's, on the bare faces that join."}, "search": ["the learned potential PET-MAD, with D3's dispersion, relaxed 32 placings, and has a work of separation of 2.45 J/m² for this one", "ZrS ends, before relaxing and in one cell of its face, in S, Zr at 0.6 Å, Zr at 2.7 Å"], "other_endings": [], "bonding": "shortest distance across 2.29 Å (Pd–S, the film's atom first); contacts within 1.17 times their covalent radii and 0.7 Å of both atoms' shortest: Pd–S 14.0 per nm² at 2.29–2.71 Å, Pd–Zr 6.2 per nm² at 2.80–2.83 Å", "structure": {"cell_A": [[3.592, 7.184, 0.0], [-7.184, 3.592, 0.0], [0.0, 0.0, 40.32]], "symbols": "S Zr Zr S S Zr Zr S S Zr Zr S S Zr Zr S S Zr Zr S S Zr Zr S S Zr Zr S S Zr Zr S S Zr Zr S S Zr Zr S S Zr Zr S S Zr Zr S S Zr Zr S S Zr Zr S S Zr Zr S Pd Pd Pd Pd Pd Pd Pd Pd Pd Pd Pd Pd Pd Pd Pd Pd Pd Pd Pd Pd Pd Pd Pd Pd Pd Pd Pd Pd Pd Pd Pd Pd Pd Pd Pd Pd Pd Pd Pd Pd Pd Pd Pd Pd Pd Pd Pd Pd Pd Pd Pd Pd Pd Pd", "substrate_atoms": 60, "positions_from_the_learned_potential_A": [[-1.8, 3.58, 6.84], [-3.6, 5.38, 7.56], [-1.8, 3.58, 9.5], [-3.59, 5.38, 10.21], [-1.8, 3.59, 12.53], [-3.59, 5.39, 13.15], [-1.8, 3.59, 15.22], [-3.59, 5.39, 15.84], [-1.78, 3.62, 18.12], [-3.58, 5.38, 18.74], [-1.74, 3.53, 20.82], [-3.49, 5.38, 21.36], [-1.8, 7.17, 6.84], [-3.6, 8.97, 7.56], [-1.8, 7.17, 9.5], [-3.59, 8.97, 10.21], [-1.8, 7.18, 12.53], [-3.59, 8.98, 13.15], [-1.8, 7.18, 15.22], [-3.59, 8.98, 15.84], [-1.8, 7.18, 18.12], [-3.58, 9.0, 18.73], [-1.86, 7.25, 20.82], [-3.58, 9.1, 21.34], [-5.39, 3.58, 6.84], [-0.01, 1.79, 7.56], [-5.39, 3.58, 9.5], [0.0, 1.79, 10.21], [-5.39, 3.59, 12.53], [0.0, 1.8, 13.15], [-5.39, 3.59, 15.22], [0.0, 1.8, 15.84], [-5.4, 3.61, 18.11], [-0.0, 1.8, 18.74], [-5.33, 3.66, 20.8], [-0.0, 1.71, 21.36], [1.79, 3.58, 6.84], [-0.01, 5.38, 7.56], [-5.39, 7.17, 9.5], [0.0, 5.38, 10.21], [1.8, 3.59, 12.53], [0.0, 5.39, 13.15], [1.8, 3.59, 15.22], [0.0, 5.39, 15.84], [1.8, 3.6, 18.25], [-0.0, 5.41, 18.73], [1.8, 3.61, 21.01], [-0.1, 5.41, 21.34], [1.79, 7.17, 6.84], [-0.01, 8.97, 7.56], [1.8, 7.17, 9.5], [0.0, 8.97, 10.21], [1.8, 7.18, 12.53], [0.0, 8.98, 13.15], [1.8, 7.18, 15.22], [0.0, 8.98, 15.84], [1.82, 7.18, 18.12], [-3.59, 1.81, 18.58], [1.73, 7.15, 20.82], [-3.61, 1.81, 21.18], [-2.95, 6.03, 33.48], [-4.75, 5.43, 31.47], [-2.95, 6.04, 29.45], [-4.74, 5.44, 27.44], [-2.96, 6.05, 25.42], [-4.81, 5.41, 23.32], [-1.76, 8.43, 33.48], [-3.55, 7.83, 31.47], [-1.75, 8.43, 29.45], [-3.55, 7.84, 27.44], [-1.74, 8.42, 25.44], [-3.54, 7.78, 23.31], [-4.15, 3.64, 33.48], [-5.95, 3.04, 31.47], [-4.15, 3.64, 29.45], [-5.94, 3.04, 27.44], [-4.15, 3.64, 25.44], [-5.93, 3.0, 23.41], [-0.56, 4.83, 33.48], [-2.35, 4.24, 31.47], [-0.55, 4.84, 29.45], [-2.35, 4.25, 27.44], [-0.54, 4.84, 25.41], [-2.37, 4.28, 23.4], [0.64, 7.23, 33.48], [-1.16, 6.63, 31.47], [0.64, 7.24, 29.45], [-1.15, 6.64, 27.44], [0.67, 7.23, 25.43], [-1.13, 6.65, 23.4], [-1.76, 2.44, 33.48], [-3.55, 1.84, 31.47], [-1.75, 2.45, 29.45], [-3.54, 1.85, 27.46], [-1.74, 2.46, 25.44], [-3.51, 1.86, 23.42], [-5.35, 7.23, 33.48], [0.04, 3.04, 31.47], [-5.34, 7.24, 29.45], [0.05, 3.04, 27.44], [-5.35, 7.23, 25.39], [0.01, 3.09, 23.32], [-4.15, 9.62, 33.48], [1.24, 5.43, 31.47], [-4.15, 9.63, 29.45], [1.24, 5.43, 27.44], [-4.15, 9.6, 25.41], [1.28, 5.45, 23.3], [-6.55, 4.83, 33.48], [-1.16, 0.64, 31.47], [-6.54, 4.84, 29.45], [-1.15, 0.65, 27.44], [-6.53, 4.84, 25.42], [-1.12, 0.65, 23.4]], "relaxed_positions_A": [[-1.8, 3.58, 6.84], [-3.6, 5.38, 7.56], [-1.8, 3.58, 9.5], [-3.59, 5.38, 10.21], [-1.8, 3.59, 12.53], [-3.59, 5.39, 13.15], [-1.8, 3.59, 15.22], [-3.59, 5.39, 15.84], [-1.78, 3.6, 18.08], [-3.58, 5.38, 18.63], [-1.74, 3.6, 20.78], [-3.55, 5.36, 21.35], [-1.8, 7.17, 6.84], [-3.6, 8.97, 7.56], [-1.8, 7.17, 9.5], [-3.59, 8.97, 10.21], [-1.8, 7.18, 12.53], [-3.59, 8.98, 13.15], [-1.8, 7.18, 15.22], [-3.59, 8.98, 15.84], [-1.8, 7.18, 18.08], [-3.58, 8.99, 18.62], [-1.84, 7.19, 20.77], [-3.56, 9.03, 21.33], [-5.39, 3.58, 6.84], [-0.01, 1.79, 7.56], [-5.39, 3.58, 9.5], [0.0, 1.79, 10.21], [-5.39, 3.59, 12.53], [0.0, 1.8, 13.15], [-5.39, 3.59, 15.22], [0.0, 1.8, 15.84], [-5.39, 3.61, 18.08], [-0.01, 1.79, 18.64], [-5.39, 3.65, 20.78], [-0.03, 1.76, 21.37], [1.79, 3.58, 6.84], [-0.01, 5.38, 7.56], [-5.39, 7.17, 9.5], [0.0, 5.38, 10.21], [1.8, 3.59, 12.53], [0.0, 5.39, 13.15], [1.8, 3.59, 15.22], [0.0, 5.39, 15.84], [1.8, 3.59, 18.16], [-0.01, 5.4, 18.63], [1.8, 3.59, 20.89], [-0.03, 5.43, 21.35], [1.79, 7.17, 6.84], [-0.01, 8.97, 7.56], [1.8, 7.17, 9.5], [0.0, 8.97, 10.21], [1.8, 7.18, 12.53], [0.0, 8.98, 13.15], [1.8, 7.18, 15.22], [0.0, 8.98, 15.84], [1.8, 7.18, 18.08], [-3.59, 1.8, 18.56], [1.79, 7.15, 20.77], [-3.6, 1.8, 21.2], [-2.95, 6.03, 33.59], [-4.75, 5.43, 31.58], [-2.95, 6.04, 29.56], [-4.75, 5.45, 27.51], [-2.97, 6.05, 25.46], [-4.79, 5.42, 23.33], [-1.76, 8.43, 33.59], [-3.55, 7.83, 31.58], [-1.75, 8.43, 29.56], [-3.56, 7.83, 27.51], [-1.75, 8.41, 25.48], [-3.54, 7.8, 23.32], [-4.15, 3.64, 33.59], [-5.95, 3.04, 31.58], [-4.15, 3.64, 29.56], [-5.95, 3.04, 27.51], [-4.16, 3.65, 25.48], [-5.94, 3.01, 23.45], [-0.56, 4.83, 33.59], [-2.35, 4.23, 31.58], [-0.55, 4.84, 29.56], [-2.35, 4.25, 27.51], [-0.54, 4.83, 25.46], [-2.37, 4.27, 23.45], [0.64, 7.23, 33.59], [-1.16, 6.63, 31.58], [0.64, 7.23, 29.56], [-1.15, 6.63, 27.51], [0.67, 7.23, 25.48], [-1.14, 6.63, 23.44], [-1.76, 2.44, 33.59], [-3.55, 1.84, 31.58], [-1.75, 2.44, 29.56], [-3.54, 1.84, 27.52], [-1.74, 2.46, 25.48], [-3.53, 1.85, 23.48], [-5.35, 7.23, 33.59], [0.04, 3.04, 31.58], [-5.34, 7.23, 29.56], [0.05, 3.04, 27.51], [-5.35, 7.23, 25.41], [0.01, 3.08, 23.33], [-4.15, 9.62, 33.59], [1.24, 5.43, 31.58], [-4.15, 9.63, 29.56], [1.24, 5.43, 27.51], [-4.16, 9.61, 25.46], [1.26, 5.46, 23.31], [-6.55, 4.83, 33.59], [-1.16, 0.64, 31.58], [-6.54, 4.84, 29.56], [-1.15, 0.65, 27.51], [-6.53, 4.85, 25.46], [-1.13, 0.65, 23.43]], "largest_force_eV_per_A": 0.031}, "run_times": ["structure search with the learned potential PET-MAD and D3 (114 atoms): 119 s on 16 vCPUs (AMD EPYC).", "r²SCAN+rVV10 relaxation of a slab in our DFT code, 3 runs (54 to 114 atoms): 39 to 270 s each on 16 vCPUs (Intel Xeon).", "r²SCAN+rVV10 single point of a slab in our DFT code, 3 runs (54 to 114 atoms): 79 to 269 s each on 16 vCPUs (Intel Xeon)."]}